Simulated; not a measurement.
{"formula": "BaFe(AsO4)2", "space_group": "C2/m", "property": "infrared spectrum", "method": {"name": "r²SCAN+U (U = 2.5 eV on Fe), from the harmonic vibrations at Γ and the Born charges, with those charges from Berry phases, and with the electronic permittivity in HSE06", "program": "dft", "known_error": "In our tests of r²SCAN on 200 measured infrared and Raman lines of 41 crystals, half of the frequencies were within 1.6% and nine in ten within 7%, soft ones worst, but no intensity was compared with a measurement; none of those tests was on a magnet."}, "notes": ["In our tests HSE06's electronic permittivity was 5% below the measured one in MnO, and 7 to 25% below PBEsol+U's in four oxides.", "By symmetry, the optical modes are 9Ag + 6Bg, seen in Raman spectra alone; and 7Au + 11Bu, seen in infrared spectra alone.", "Only a few kinds of bond are examined in naming a mode's motion, so it may also stretch others.", "The magnetic order has less symmetry than the atoms, and the modes are averaged over its domains, so any splitting that it causes is left out.", "The lines are at their harmonic, transverse frequencies. Stability away from Γ wasn't calculated. Intensities are areas, averaged over directions and for a mole of the formula as it's written. A relative one has the largest as 100, and is null where symmetry forbids the line. Brackets give the direction of the field that is absorbed. Only the main shares of the kinetic energy are given.", "The remaining notes are on the crystal's structure and ground state.", "In our tests on oxides, the gap in r²SCAN with a U missed measured ones by 0.5 eV on average, and was about as often too wide as too narrow.", "r²SCAN+U can choose the wrong magnetic order, or give one to a crystal that really has none."], "caution": "Some of these results are doubtful; see the notes after them.", "structure": {"cell": {"a": 7.966, "b": 5.458, "c": 7.868, "beta": 96.43}, "sites": [["Ba", "2a", 0, 0, 0], ["Fe", "2c", 0, 0, 0.5], ["As", "4i", 0.3781, 0, 0.7026], ["O", "4i", 0.2302, 0, 0.5268], ["O", "4i", 0.3148, 0, 0.8967], ["O", "8j", 0.0009, 0.247, 0.3134]], "relaxed_in": "r²SCAN+U (U = 2.5 eV on Fe)", "starting_structure": "a calculated one, made by putting other elements into a structure from the Materials Project or the Crystallography Open Database and relaxing it with the learned potential PET-OMat"}, "values": {"infrared_active_lines": 18, "strongest_line_cm-1": 754, "its_intensity_km_per_mol": 2707, "total_intensity_km_per_mol": 9661, "highest_polar_longitudinal_frequency_cm-1": 902, "lines": [{"frequency_cm-1": 60, "symmetry": "Au (∥ b)", "relative_intensity": 3, "raman_active": false, "kinetic_energy": "Ba 61%, O 26%"}, {"frequency_cm-1": 65, "symmetry": "Bg", "relative_intensity": null, "raman_active": true, "kinetic_energy": "O 71%, As 29%"}, {"frequency_cm-1": 78, "symmetry": "Bu (⊥ b)", "relative_intensity": 0, "raman_active": false, "kinetic_energy": "Ba 69%"}, {"frequency_cm-1": 104, "symmetry": "Bg", "relative_intensity": null, "raman_active": true, "kinetic_energy": "O 99%"}, {"frequency_cm-1": 135, "symmetry": "Bu (⊥ b)", "relative_intensity": 7, "raman_active": false, "kinetic_energy": "Ba 68%, As 16%, O 15%"}, {"frequency_cm-1": 138, "symmetry": "Ag", "relative_intensity": null, "raman_active": true, "kinetic_energy": "As 59%, O 41%"}, {"frequency_cm-1": 140, "symmetry": "Au (∥ b)", "relative_intensity": 0, "raman_active": false, "kinetic_energy": "O 81%"}, {"frequency_cm-1": 185, "symmetry": "Ag", "relative_intensity": null, "raman_active": true, "kinetic_energy": "As 60%, O 40%"}, {"frequency_cm-1": 205, "symmetry": "Au (∥ b)", "relative_intensity": 0, "raman_active": false, "kinetic_energy": "O 98%"}, {"frequency_cm-1": 212, "symmetry": "Bg", "relative_intensity": null, "raman_active": true, "kinetic_energy": "O 74%, As 26%"}, {"frequency_cm-1": 212, "symmetry": "Bu (⊥ b)", "relative_intensity": 5, "raman_active": false, "kinetic_energy": "O 81%"}, {"frequency_cm-1": 255, "symmetry": "Bu (⊥ b)", "relative_intensity": 19, "raman_active": false, "kinetic_energy": "Fe 65%, O 22%"}, {"frequency_cm-1": 264, "symmetry": "Au (∥ b)", "relative_intensity": 44, "raman_active": false, "kinetic_energy": "O 55%, Fe 43%"}, {"frequency_cm-1": 305, "symmetry": "Ag", "relative_intensity": null, "raman_active": true, "kinetic_energy": "O 84%, As 16%"}, {"frequency_cm-1": 317, "symmetry": "Bu (⊥ b)", "relative_intensity": 5, "raman_active": false, "kinetic_energy": "O 82%, As 16%"}, {"frequency_cm-1": 328, "symmetry": "Au (∥ b)", "relative_intensity": 1, "raman_active": false, "kinetic_energy": "O 51%, As 26%, Fe 23%"}, {"frequency_cm-1": 344, "symmetry": "Bu (⊥ b)", "relative_intensity": 12, "raman_active": false, "kinetic_energy": "O 48%, As 30%, Fe 22%"}, {"frequency_cm-1": 354, "symmetry": "Ag", "relative_intensity": null, "raman_active": true, "kinetic_energy": "O 86%"}, {"frequency_cm-1": 354, "symmetry": "Bg", "relative_intensity": null, "raman_active": true, "kinetic_energy": "O 94%"}, {"frequency_cm-1": 366, "symmetry": "Bg", "relative_intensity": null, "raman_active": true, "kinetic_energy": "O 81%, As 19%"}, {"frequency_cm-1": 395, "symmetry": "Ag", "relative_intensity": null, "raman_active": true, "kinetic_energy": "O 94%"}, {"frequency_cm-1": 416, "symmetry": "Au (∥ b)", "relative_intensity": 0, "raman_active": false, "kinetic_energy": "O 80%"}, {"frequency_cm-1": 436, "symmetry": "Bu (⊥ b)", "relative_intensity": 24, "raman_active": false, "kinetic_energy": "O 64%, Fe 34%"}, {"frequency_cm-1": 498, "symmetry": "Ag", "relative_intensity": null, "raman_active": true, "kinetic_energy": "O 88%"}, {"frequency_cm-1": 514, "symmetry": "Bu (⊥ b)", "relative_intensity": 8, "raman_active": false, "kinetic_energy": "O 57%, Fe 25%, As 18%"}, {"frequency_cm-1": 672, "symmetry": "Bg", "relative_intensity": null, "raman_active": true, "kinetic_energy": "O 81%, As 19%", "motion": "stretches As–O"}, {"frequency_cm-1": 754, "symmetry": "Au (∥ b)", "relative_intensity": 85, "raman_active": false, "kinetic_energy": "O 83%, As 17%", "motion": "stretches As–O"}, {"frequency_cm-1": 754, "symmetry": "Bu (⊥ b)", "relative_intensity": 100, "raman_active": false, "kinetic_energy": "O 89%", "motion": "stretches As–O"}, {"frequency_cm-1": 763, "symmetry": "Ag", "relative_intensity": null, "raman_active": true, "kinetic_energy": "O 89%", "motion": "stretches As–O"}, {"frequency_cm-1": 831, "symmetry": "Bu (⊥ b)", "relative_intensity": 33, "raman_active": false, "kinetic_energy": "O 85%", "motion": "stretches As–O"}, {"frequency_cm-1": 847, "symmetry": "Ag", "relative_intensity": null, "raman_active": true, "kinetic_energy": "O 98%", "motion": "stretches As–O"}, {"frequency_cm-1": 863, "symmetry": "Bu (⊥ b)", "relative_intensity": 9, "raman_active": false, "kinetic_energy": "O 92%", "motion": "stretches As–O"}, {"frequency_cm-1": 888, "symmetry": "Ag", "relative_intensity": null, "raman_active": true, "kinetic_energy": "O 81%, As 19%", "motion": "stretches As–O"}]}, "ground_state": {"method": "r²SCAN+U", "program": "dft", "energy_above_hull_meV_per_atom": 65, "magnetic_order": "antiferromagnetic"}, "notes_on_the_results": {"notes": ["The second strongest line, at 754 cm⁻¹, is 85% as strong as the strongest, so a small error could make them change places.", "The Born charges, as means over directions and each element's atoms, are 2.91 for Ba, 3.85 for Fe, 4.20 for As and −1.90 for O. A line's dipole needn't follow from the mean Born charges, since their principal values run from 2.39 to 3.96 for Ba, from 2.57 to 4.58 for Fe, from 2.83 to 5.00 for As and from −3.96 to −0.61 for O."]}, "run_times": {"this_property": ["r²SCAN+U finite-difference Γ-point phonons with their ground state (24 atoms, 120 k-points, spin-polarised): 17 min on 16 vCPUs (AMD EPYC).", "r²SCAN+U single point with Berry-phase polarisation, 37 runs (24 atoms, 160 k-points, spin-polarised): 28 s to 1.7 min each on 16 vCPUs (AMD EPYC), summing to 41 min.", "HSE06 single point (24 atoms, 30 k-points, spin-polarised): 13 min on 16 vCPUs (AMD EPYC).", "HSE06 DFPT permittivity and Born charges with their ground state (24 atoms, 30 k-points, further k-points of its own for the field's response, spin-polarised): 9.8 min on 32 vCPUs (AMD EPYC).", "Together these used 24 vCPU-hours."]}}